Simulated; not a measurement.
{"formula": "KCu2F5", "space_group": "Imma", "property": "orbital make-up of the electronic states", "method": {"name": "r²SCAN+U (U = 3 eV on Cu), with Löwdin's projections of the states", "program": "our DFT code", "known_error": "In our tests on eleven compounds of Cr to Ni, VASP's U, which acts on other orbitals than our DFT code's, gave the d states 1 to 9 points more of the valence edge, in one made the lowest empty state another band's, and moved the d states' centre up by up to 0.4 eV and the anion's p down by up to 0.6 in the five where those were compared, while another choice of orbitals often changes a share by 10 to 60% of itself."}, "notes": ["Our DFT code projects the states on free atoms' orbitals, made orthogonal by Löwdin's method, and our own script averages over energy, so counts and shares are approximate.", "A shell's centre is the mean energy of the middle 80% of its filled states, over all its element's atoms, and its marks are the means around their 10% and 90% points. Its count includes its share of the bonds, so a formally empty shell has one too.", "What a shell has below the lowest energy that is counted, as in the 2s bands of N, O and F, is left out, so its count can be short.", "Energies are from the valence-band top, and states are counted down to −12 eV, or −17 for K 3p. A shell may have gaps between its marks, so its centre is a mean and needn't be a level. Weight in a distant band can pull a mark far out, and the centre too.", "The U lowers the filled states of the shell that it acts on and raises the empty ones, so these figures depend on its size.", "The shares of the highest filled and the lowest empty state are means over any states that are degenerate with them. Those within 0.3 eV can differ, since a flatter band nearby can outweigh that state.", "The rest of the states lies in shells that aren't named, such as most elements' outer s, or in no orbital, as between the atoms. Most metals' empty p shells aren't projected on, so their neighbours' counts and shares take in part of that weight.", "The remaining notes are on the crystal's structure and ground state.", "In our tests on five chlorides and bromides, the gap in r²SCAN with a U was up to 1.5 eV too narrow. We have tested no fluoride, whose gap may be several eV too narrow.", "r²SCAN+U can choose the wrong magnetic order, or give one to a crystal that really has none."], "caution": "The crystal's structure or ground state is in some doubt; see the notes after the results.", "values": {"filled_shells": {"K 3p": {"electrons_per_atom": 6.0, "centre_eV": -10.86, "lower_mark_eV": -10.9, "upper_mark_eV": -10.8}, "Cu 3d": {"electrons_per_atom": 9.1, "centre_eV": -3.34, "lower_mark_eV": -5.5, "upper_mark_eV": -1.3}, "F 2p": {"electrons_per_atom": 5.7, "centre_eV": -3.13, "lower_mark_eV": -5.3, "upper_mark_eV": -1.5}}, "shares_within_0.3_eV_of_the_valence_band_top_percent": {"Cu 3d": 54, "F 2p": 44, "the rest": 2}, "shares_within_0.3_eV_of_the_conduction_band_bottom_percent": {"Cu 3d": 77, "F 2p": 19, "the rest": 4}, "shares_of_the_highest_filled_state_percent": {"Cu 3d": 52, "F 2p": 47, "the rest": 2}, "shares_of_the_lowest_empty_state_percent": {"Cu 3d": 78, "F 2p": 15, "the rest": 7}}, "structure": {"cell": {"a": 6.082, "b": 7.065, "c": 10.532}, "sites": [["K", "4e", 0, 0.25, 0.581], ["Cu", "4a", 0, 0, 0], ["Cu", "4c", 0.25, 0.25, 0.25], ["F", "4e", 0, 0.25, 0.9326], ["F", "16j", 0.2549, 0.0644, 0.1235]], "relaxed_in": "r²SCAN+U (U = 3 eV on Cu)", "starting_structure": "a calculated one, made by putting other elements into a structure from the Materials Project or the Crystallography Open Database and relaxing it with the learned potential PET-OMat"}, "ground_state": {"method": "r²SCAN+U", "program": "our DFT code", "energy_above_hull_meV_per_atom": 48, "magnetic_order": "antiferromagnetic"}, "notes_on_the_results": {"notes": ["The highest energy at which K 3p holds most of the states is −10.73 eV, and the next band begins 4.00 eV above that.", "The remaining notes are on the crystal's structure and ground state.", "In rougher runs, whose k-points may differ, another magnetic order lies only 1.4 meV per Cu above the one that is given, and has a gap in r²SCAN+U that is about 0.4 eV narrower.", "The electrons with a U may settle in several states, and this is the lowest that a search found in this cell."]}, "run_times": {"this_property": ["Our DFT code, r²SCAN+U single point with density of states (16 atoms, 6×6×6 k-mesh, 12×12×12 k-mesh for the density of states, spin-polarised): 2.5 min on 16 vCPUs (AMD EPYC)."]}}